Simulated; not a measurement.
{"formula": "Y2AgAl3", "space_group": "Cm", "property": "magnetic ground state among collinear orders", "method": {"name": "r²SCAN", "program": "dft", "known_error": "On metals with no moment on V to Ni or in an f shell in our tests, it told rightly whether a magnet has a net moment or is an antiferromagnet in 4 of 7, gave moments to 7 of 18 that have no magnetic order, and made weak magnets' moments several times too large. Its competing phases and elements may have used one too. Put on one zero, their energies agreed within 0.13 meV per atom in nine of ten, but about one magnetic run in fifty ended in another state."}, "notes": ["The moments are spins alone, and a site's is that within a sphere whose radius is about 0.4 of its atom's shortest bond.", "A label such as Y1 counts that element's sites, in the structure's order.", "The polarisation is averaged over about 0.1 eV."], "caution": "Some of these results are doubtful; see the notes after them.", "structure": {"cell": {"a": 10.578, "b": 4.538, "c": 7.225, "beta": 132.39}, "sites": [["Y", "2a", 0, 0, 0], ["Y", "2a", 0.0728, 0, 0.5741], ["Ag", "2a", 0.3684, 0, 0.5674], ["Al", "2a", 0.3718, 0, 0.1663], ["Al", "2a", 0.6958, 0, 0.9883], ["Al", "2a", 0.6996, 0, 0.3998]], "relaxed_in": "r²SCAN", "starting_structure": "a calculated one from the Alexandria database"}, "values": {"magnetic_order": "ferromagnetic", "kind_of_order_is_decided_in_this_method": true, "net_moment_μB_per_formula_unit": 0.55, "magnetisation_T": 0.05, "site_moments_μB": {"Y1": 0.11, "Y2": 0.1}, "spin_polarisation_at_fermi_level_percent": 26, "list_of_orders": [{"order": "parallel spins", "energy_meV_per_magnetic_atom": 0}, {"order": "no moments", "energy_meV_per_magnetic_atom": 3.8}]}, "ground_state": {"method": "r²SCAN", "program": "dft", "energy_above_hull_meV_per_atom": 21}, "notes_on_the_results": {"notes": ["By their coarse meshes of k-points, the list's energies can be several meV off.", "Learned potentials relaxed some other structures of this formula and put them higher, and DFT didn't calculate them, so one may still be lower.", "DFT often gives a metal weak moments that the real one lacks, so this one's may not be real.", "This is the lowest state found from seven collinear starts. The list's distances and energies, per Y, are from rougher runs with fewer k-points, on the structure relaxed from parallel spins. With the two compared states relaxed and with the full k-points, the best other state lies 7.1 meV per Y higher."]}}